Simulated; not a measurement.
{"formula": "Pb2CdO2Cl2", "space_group": "C2/m", "property": "Seebeck coefficient against doping and temperature", "of": {"carriers": "holes"}, "method": {"name": "Boltzmann equation at a constant relaxation time, on HSE06's bands with spin–orbit coupling, as our own script fitted them to its levels and r²SCAN's", "program": "The DFT code and BoltzTraP2 26.3.1", "known_error": "In our only tests with gaps over 1 eV in r²SCAN, on three oxides and TiCoSb, whose gaps reach 2.2 eV, it fell short of all 14 measured coefficients, typically by a third."}, "notes": ["BoltzTraP2 interpolated the bands from 285 k-points that symmetry leaves distinct, and misses further points near the edges by about 1 meV.", "Each mass is that of one parabolic band with as many holes and the same conductivity or Seebeck coefficient.", "The values without an axis are for grains of all orientations side by side. In so low a symmetry the axes are the conductivity's principal ones, which are found anew at each doping and temperature.", "While one sign of carrier conducts, the coefficient depends on how the relaxation time changes with energy, and not on its length. The second set of values has scattering in proportion to the density of states, which in doped crystals missed measurements by more, nearly always falling short, and sometimes had the wrong sign.", "Doping only moves the Fermi level in the static crystal's bands, which is crude at 10²¹ per cm³. Phonon drag and polarons are left out, and whether the crystal can be so doped or so heated isn't calculated.", "The remaining notes are on the crystal's structure and ground state.", "The gap in r²SCAN+rVV10 is typically 20 to 30% too narrow, by our tests.", "With spin–orbit coupling a gap in r²SCAN+rVV10 is usually too narrow, so it needn't be nearer the real one than the gap without."], "structure": {"cell": {"a": 12.288, "b": 3.807, "c": 7.677, "beta": 123.52}, "sites": [["Pb", "4i", 0.183, 0, 0.7587], ["Cd", "2a", 0, 0, 0], ["O", "4i", 0.1947, 0, 0.0688], ["Cl", "4i", 0.432, 0, 0.7014]], "relaxed_in": "r²SCAN+rVV10", "starting_structure": "a calculated one from the Materials Project"}, "values": {"net_doping_per_cm3": [1e+18, 1e+19, 1e+20, 1e+21], "seebeck_coefficient_microvolt_per_K": {"300 K": [553, 356, 178, 78], "600 K": [675, 478, 286, 128], "900 K": [736, 538, 343, 161]}, "seebeck_coefficient_with_scattering_by_density_of_states_microvolt_per_K": {"300 K": [482, 286, 107, 23], "600 K": [585, 388, 197, 65], "900 K": [656, 458, 265, 107]}, "seebeck_coefficient_by_axis_microvolt_per_K": {"best conducting": {"300 K": [549, 353, 174, 87], "600 K": [674, 477, 286, 122], "900 K": [745, 547, 352, 176]}, "second": {"300 K": [554, 358, 183, 77], "600 K": [683, 485, 294, 135], "900 K": [730, 532, 335, 142]}, "third": {"300 K": [558, 361, 177, 59], "600 K": [664, 466, 273, 121], "900 K": [731, 533, 338, 165]}}, "conductivity_over_relaxation_time_1e18_per_ohm_m_s": {"300 K": [0.018, 0.18, 1.7, 12], "600 K": [0.014, 0.14, 1.3, 11], "900 K": [0.011, 0.11, 1.1, 9.8]}, "conductivity_over_relaxation_time_by_axis_1e18_per_ohm_m_s": {"best conducting": {"300 K": [0.023, 0.22, 2.1, 16], "600 K": [0.017, 0.17, 1.7, 14], "900 K": [0.015, 0.14, 1.4, 13]}, "second": {"300 K": [0.019, 0.19, 1.8, 14], "600 K": [0.016, 0.16, 1.6, 13], "900 K": [0.013, 0.13, 1.3, 11]}, "third": {"300 K": [0.011, 0.11, 1.1, 6.3], "600 K": [0.0086, 0.086, 0.82, 5.8], "900 K": [0.0068, 0.068, 0.66, 5.4]}}, "fermi_level_below_the_valence_band_top_eV": {"300 K": [-0.1, -0.04, 0.03, 0.16], "600 K": [-0.27, -0.15, -0.03, 0.14], "900 K": [-0.47, -0.29, -0.11, 0.1]}, "conductivity_mass_in_electron_masses": {"300 K": [1.6, 1.6, 1.7, 2.3], "600 K": [2.0, 2.0, 2.1, 2.6], "900 K": [2.5, 2.5, 2.5, 2.9]}, "seebeck_mass_in_electron_masses": {"300 K": [1.6, 1.6, 1.7, 2.7], "600 K": [2.0, 2.1, 2.1, 2.4], "900 K": [2.2, 2.2, 2.2, 2.3]}, "highest_power_factor_over_relaxation_time_1e10_W_per_m_K2_s": {"300 K": 7.4, "600 K": 18, "900 K": 25}, "doping_at_that_power_factor_per_cm3": {"300 K": 9e+20, "600 K": 8e+20, "900 K": 9e+20}, "seebeck_coefficient_at_that_power_factor_microvolt_per_K": {"300 K": 82, "600 K": 144, "900 K": 169}, "with_a_coefficient_of_at_least_100_microvolt_per_K": {"highest_power_factor_over_relaxation_time_1e10_W_per_m_K2_s": {"300 K": 6.9}, "doping_at_that_power_factor_per_cm3": {"300 K": 5e+20}, "seebeck_coefficient_at_that_power_factor_microvolt_per_K": {"300 K": 100}}, "gap_of_these_bands_eV": 3.2}, "ground_state": {"method": "r²SCAN+rVV10", "program": "dft", "energy_above_hull_meV_per_atom": 0, "magnetic_order": "none"}, "notes_on_the_results": {"notes": ["The bands are r²SCAN's, corrected by a fit to HSE06's own levels at 56 k-points. Near the edges the fit misses a point that is left out of it by about 2 meV, on average.", "The bands have a gap of 3.20 eV, against a gap of 2.62 eV in r²SCAN with spin–orbit coupling.", "Within 0.3 eV of their top, the valence bands have maxima at the zone-boundary point k = (1, 0, 0) (one valley). Here k is in the reciprocal axes of the conventional cell. Valleys with a barrier of under 15 meV between them count as one.", "The highest power factor is sought among the dopings of 10¹⁷ to 10²¹ per cm³ that give the coefficient the carriers' own sign, and leave the Fermi level within 0.5 eV of the gap. At 300 K its coefficient is under 100 μV/K in size, so the carriers' own conduction of heat would leave a poor thermoelectric."]}, "run_times": {"this_property": ["r²SCAN single point, 2 runs (7 atoms): 7 s (60 k-points) and 13 s (240 k-points) on 4 vCPUs (AMD EPYC).", "r²SCAN single point with band energies, 2 runs (7 atoms, 60 k-points): 7 s (bands at 18 k-points) and 14 s (bands at 112 k-points) on 4 vCPUs (AMD EPYC).", "r²SCAN+SOC single point with band energies, 4 runs (7 atoms, 60 k-points): from 6 s (bands at 13 k-points) to 21 s (bands at 144 k-points) on 16 vCPUs (AMD EPYC), summing to 54 s.", "r²SCAN+SOC single point with band energies (7 atoms, 60 k-points, bands at 4 k-points): 14 s on 4 vCPUs (AMD EPYC).", "Gaussian-process model of a hybrid's correction to the bands, 3 runs: 1 to 2 s each on 4 vCPUs (AMD EPYC), summing to 5 s.", "HSE06+SOC single point with band energies, 2 runs (7 atoms, 36 k-points, light settings): 52 s (bands at 24 k-points) and 52 s (bands at 19 k-points) on 16 vCPUs (AMD EPYC).", "BoltzTraP2, band interpolation and Boltzmann transport (7 atoms, 5 bands, 285 irreducible k-points): 6 s on 4 vCPUs (AMD EPYC).", "BoltzTraP2, band interpolation and search for valleys (7 atoms, 5 bands, 285 irreducible k-points): 4 s on 4 vCPUs (AMD EPYC).", "Together these used 47 vCPU-minutes."]}}